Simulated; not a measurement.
{"formula": "La2HfZrPt2", "space_group": "Ibam", "property": "optical response and colour of a metal", "method": {"name": "r²SCAN", "program": "dft", "known_error": "In our tests on 21 metals, its reflectance near 633 nm missed the measured one by 4 percentage points in the median, but by 19 to 28 in copper, TiN and AuAl₂, and in an earlier test by 38 in VN."}, "notes": ["The spectrum is that of independent particles, without local fields or spin–orbit coupling. The free electrons' damping isn't calculated, but taken as 0.1 eV. The transitions between bands are smeared by 0.1 eV, and their lifetimes, which would smooth peaks and dips, are left out.", "A reflectance is a flat surface's at normal incidence, and the colour is that of its mirror reflection in daylight. They and ε are means over polarisations. The film is free-standing and has that mean ε, and the sunlight is AM1.5G. The sphere is far smaller than the wavelength, and a value for a range is a mean over photon energy.", "r²SCAN misplaces the f levels of La, so the transitions from or to them are unreliable.", "The lowest plasmon is taken as the first energy at which ε₁ rises through zero with an ε₂ under 2, or under 5 if that zero is sharp. The strongest peak of energy loss can lie far higher. Over 8 eV ε₁ often grazes zero, so the plasmon can be many eV wide, and another zero could have counted. Its energy hasn't been tested against measurement."], "values": {"unscreened_plasma_energy_of_free_electrons_eV": 4.1, "least_unscreened_plasma_energy_over_polarisations_eV": 3.91, "polarisation_of_plasmon_and_onset": "along b", "lowest_plasmon_eV": 12.64, "interband_onset_eV": null, "reflectance_percent": {"450 nm": 49, "550 nm": 50, "633 nm": 53, "650 nm": 53}, "permittivity_at_633_nm": {"ε1": 0.93, "ε2": 19}, "interband_ε2": {"0.5 eV": 22, "0.75 eV": 17, "1 eV": 16, "1.25 eV": 19, "1.5 eV": 21, "2 eV": 19, "3 eV": 10, "5 eV": 11}, "colour_CIELAB": {"L*": 77, "a*": 1, "b*": 1, "C*": 2}, "sunlight_absorbed_by_an_opaque_piece_percent": 47, "daylight_through_a_10_nm_film_percent": 26, "width_of_hyperbolic_range_eV": 0.0, "absorption_of_a_small_sphere_in_water_um2_per_um3": {"400 to 700 nm": 18, "700 to 1350 nm": 6.1}, "mean_interband_ε2_from_800_to_2500_nm": 18}, "structure": {"cell": {"a": 6.691, "b": 13.773, "c": 6.688}, "sites": [["La", "8j", 0.2476, 0.1903, 0], ["Hf", "4a", 0, 0, 0.25], ["Zr", "4b", 0.5, 0, 0.25], ["Pt", "8j", 0.2469, 0.9046, 0]], "relaxed_in": "r²SCAN", "starting_structure": "a calculated one from the Alexandria database"}, "ground_state": {"method": "r²SCAN", "program": "dft", "energy_above_hull_meV_per_atom": 0, "magnetic_order": "none"}, "notes_on_the_results": {"notes": ["The free electrons' plasma energy is 4.10 eV (3.9 along a, 4.5 along b and 3.9 along c). The plasmon is given for light polarised along b, where the crystal conducts best. That polarisation's ε₁ first rises through zero at 1.11 eV, but with an ε₂ of 20 that is too damped to count as a plasmon. The lowest zero that is sharp, or has little loss, is the plasmon at 12.64 eV.", "Up to 8 eV, the mean ε₂ of the transitions between bands has local peaks of 21 at 1.6 eV, 12 at 4.8 eV and 4.7 at 7.4 eV. For light polarised along b, the ε₂ of the transitions between bands is already over 1 at 0.3 eV, the lowest energy that is looked at, so no onset is given. A clear window, in which it stays under 1 just above the plasmon, is looked for only where the plasmon lies under 5 eV.", "At 633 nm, by axis, ε is 3.6 + 19i along a, −4.3 + 19i along b and 3.4 + 19i along c. Depending on the polarisation, it reflects 50% along a, 57% along b and 50% along c, a contrast of 7 points.", "Between 0.5 and 5 eV, a small sphere of it in water absorbs with its most prominent peak at 3.80 eV, where its cross-section for each volume is 41 μm² per μm³ and ε is −1.0 + 7.6i for the polarisation that absorbs most. The sphere's plasmon needs ε₁ near −3.5 and a small ε₂.", "From 1.57 eV to 2.50 eV, ε₁ is negative for one polarisation and positive for another, and that is the widest of several such stretches. But to count as hyperbolic it has to be larger in size than ε₂ in both, and no such range is 0.05 eV wide. Within that stretch it comes nearest at 1.88 eV, where ε is 4.5 + 20i along a, −4.8 + 21i along b and 4.2 + 19i along c."]}, "run_times": {"this_property": ["r²SCAN single point with independent-particle optics (12 atoms, 200 k-points, 100-point k-mesh for the optics, 271 bands, k·p interpolation between the k-points): 4.2 min on 4 vCPUs (AMD EPYC)."]}}